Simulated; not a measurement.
{"formula": "C10H12O4", "space_group": "P2_1/c", "property": "Bader charges", "method": {"name": "r²SCAN+rVV10, with Bader's analysis of the density", "program": "our DFT code", "known_error": "In our tests on over 100 crystals, our DFT code's and VASP's mean charges of an element differed by 0.01 e in the median, and by about 0.3 e at most, in perchlorates, where our DFT code's match a calculation with all the electrons."}, "notes": ["Sites are numbered by element in the order of the structure's list, and are given only where an element's atoms differ by 0.05 e or more.", "A Bader charge is not an oxidation state: in a salt it's usually smaller, and in an alloy it also counts how the atoms share the space.", "Our own script averages the atoms' charges, and gives any maximum of the density on a bond between two like atoms of a non-metal or metalloid to those atoms.", "The remaining notes are on the crystal's structure and ground state.", "In a crystal of molecules, the gap in r²SCAN+rVV10 was typically 35 to 45% narrower than by G₀W₀ in our tests."], "values": {"mean_charges_e": {"C": 0.39, "H": 0.06, "O": -1.16}, "charges_of_unlike_sites_e": {"C1": 0.0, "C2": 0.02, "C3": 0.35, "C4": -0.06, "C5": 1.67, "H1": 0.01, "H2": 0.06, "H3": 0.05, "H4": 0.05, "H5": 0.08, "H6": 0.1, "O1": -1.07, "O2": -1.26}, "mean_basin_volumes_Å3": {"C": 7.5, "H": 6.2, "O": 16.5}}, "structure": {"cell": {"a": 8.369, "b": 5.354, "c": 11.687, "beta": 124.03}, "sites": [["C", "4e", 0.0148, 0.0471, 0.3822], ["C", "4e", 0.0872, 0.1847, 0.6125], ["C", "4e", 0.1652, 0.1436, 0.5247], ["C", "4e", 0.3058, 0.1591, 0.0345], ["C", "4e", 0.454, 0.1368, 0.6035], ["H", "4e", 0.0147, 0.6592, 0.4324], ["H", "4e", 0.0912, 0.6959, 0.1736], ["H", "4e", 0.0823, 0.0066, 0.3269], ["H", "4e", 0.2042, 0.243, 0.7159], ["H", "4e", 0.2808, 0.0936, 0.9373], ["H", "4e", 0.3339, -0.0002, 0.1016], ["O", "4e", 0.3333, 0.5381, 0.0984], ["O", "4e", 0.3773, 0.6105, 0.8483]], "relaxed_in": "r²SCAN+rVV10", "starting_structure": "a measured one from the Crystallography Open Database"}, "ground_state": {"method": "r²SCAN+rVV10", "program": "our DFT code", "energy_above_hull_meV_per_atom": 193, "magnetic_order": "none"}, "notes_on_the_results": {"notes": ["The remaining notes are on the crystal's structure and ground state.", "Its volume ends 7% smaller than in the measured structure from which it began. The calculation leaves out thermal and zero-point expansion."]}, "run_times": {"this_property": ["Our DFT code, r²SCAN+rVV10 single point with Bader charges (52 atoms, 96 k-points): 22 s on 16 vCPUs (Intel Xeon)."]}}